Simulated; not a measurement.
{"formula": "LaPO4", "space_group": "P2_1/c", "property": "relaxed structure and ground state", "method": {"name": "r²SCAN", "program": "VASP 6.6.1", "in_general": "The crystal is relaxed with density functional theory in VASP, a plane-wave PAW code, using r²SCAN, a meta-GGA functional, with spin. DFT starts from a learned potential's guess (PET-MAD or PET-OMat) where that lies near the starting structure, and from the starting structure too where the guess goes far. A few collinear magnetic orders are tried wherever a moment survives, and the relaxation keeps the starting symmetry unless such an order lowers it. All this is at 0 K, for perfectly ordered crystals, without zero-point energy, spin–orbit coupling, a Hubbard U or long-range dispersion forces. VASP gives the energies, forces and stresses, and our own optimiser moves the atoms and the cell, with the stress corrected for the finite cutoff."}, "values": {"volume_Å3_per_atom": 12.83, "density_g_per_cm3": 5.04, "formation_energy_eV_per_atom": -3.306, "cohesive_energy_eV_per_atom": 6.4, "band_gap_eV": 5.37, "least_direct_gap_eV": 5.39, "magnetic_order": "none"}, "structure": {"cell": {"a": 6.505, "b": 7.095, "c": 8.292, "beta": 126.41}, "sites": [["La", "4e", 0.1821, 0.16, 0.2827], ["P", "4e", 0.3078, 0.6637, 0.1954], ["O", "4e", 0.1175, 0.6694, 0.6195], ["O", "4e", 0.1956, 0.5078, 0.2505], ["O", "4e", 0.3297, 0.6072, 0.0268], ["O", "4e", 0.4187, 0.2148, 0.1288]], "relaxed_in": "r²SCAN", "starting_structure": "a measured one from the Crystallography Open Database", "before_relaxation": {"space_group": "P2_1/c", "cell": {"a": 6.503, "b": 7.071, "c": 8.28, "beta": 126.59}, "sites": [["La", "4e", 0.1809, 0.1603, 0.2815], ["P", "4e", 0.3074, 0.6639, 0.1953], ["O", "4e", 0.1165, 0.6685, 0.6201], ["O", "4e", 0.1974, 0.5077, 0.2497], ["O", "4e", 0.327, 0.6071, 0.0252], ["O", "4e", 0.4176, 0.2168, 0.1277]]}}, "measured": ["Measured at an unlisted temperature: a = 6.503 Å, b = 7.071 Å, c = 8.280 Å and β = 126.59° (Ni et al., American Mineralogist 80, 21, 1995; COD 9001647). The relaxed volume is 0.8% larger. In the measured cell, the relaxed fractional coordinates put every atom within 0.02 Å of its measured place."], "notes_on_the_results": {"notes": ["Relaxed LaPO₄: space group P2_1/c, 24 atoms in the primitive cell, 12.83 Å³ per atom, 5.04 g/cm³", "Neighbours: La has 9 O at 2.48 to 2.79 Å [1 more O at 3.20 Å]. P has 4 O (1 at 1.53, 2 at 1.54 and 1 at 1.55 Å). O1 has 1 P at 1.55 Å and 3 La (1 at 2.61, 1 at 2.69 and 1 at 2.79 Å). O2 has 1 P at 1.54 Å and 2 La at 2.49 and 2.54 Å. O3 has 1 P at 1.54 Å and 2 La at 2.51 and 2.60 Å. O4 has 1 P at 1.53 Å and 2 La at 2.48 and 2.55 Å.", "Formation energy: −3.306 eV per atom, from double hcp La (space group P6_3/mmc), black P (space group Cmce; measured enthalpies start from red P or else from white P, which lies higher) and O₂ molecules.", "Cohesive energy: 6.40 eV per atom, from free atoms. The elements' own are La 3.93, P 3.40, O 2.81.", "Magnetism: no moments survive from a start with parallel spins.", "Band gap (r²SCAN): 5.37 eV, indirect, from the zone-boundary point k = (0.5, 0, 0) to a point near k = (0.32, 0, −0.38). The least direct gap is 5.39 eV, at the zone-boundary point k = (0.5, 0, 0). Here k is in the reciprocal axes of the conventional cell."]}, "run_times": {"this_calculation": ["VASP, r²SCAN single point (24 atoms, 16 k-points, spin-polarised, light settings): 7.9 min on 4 vCPUs (AMD EPYC).", "VASP, r²SCAN single point (24 atoms, 72 k-points): 6.5 min on 16 vCPUs (AMD EPYC).", "The learned potential PET-OMat, finite-difference Hessian to precondition DFT's relaxation (24 atoms): 12 s on 4 vCPUs (AMD EPYC).", "VASP, r²SCAN relaxation (24 atoms, 16 k-points, 2 steps): 3.8 min on 16 vCPUs (AMD EPYC).", "VASP, r²SCAN single point with band energies (24 atoms, 36 k-points, bands at 122 k-points): 17 min on 16 vCPUs (AMD EPYC).", "Together these used 7.8 vCPU-hours."]}}